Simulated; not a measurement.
{"formula": "MnNpBr5", "space_group": "C2/c", "property": "effective masses", "method": {"name": "r²SCAN+U+rVV10 without spin–orbit coupling or phonons, as the bare bands' conductivity masses, averaged over each edge's carriers at 300 K", "program": "The DFT code and BoltzTraP2 26.3.1", "known_error": "We have no test on magnets or on bands as narrow as its electrons', whose masses depend strongly on the functional and the U, and whose real carriers often hop as small polarons."}, "notes": ["A carrier's mass is the harmonic mean over directions.", "The distance to the next band is the least at one k-point, among the states within 0.1 eV of the edge.", "A density-of-states mass is that of one band with both spins which would hold as many carriers.", "The moments are held in their order, which a real crystal may have lost at 300 K. Another order, even of nearly the same energy, can halve or double a heavy mass.", "Values are capped at 50 mₑ. A heavier mass is only rough, and the interpolation's noise can make it far too light.", "These masses can depend strongly on the U, and with the same U two codes differed by a quarter in one of our tests. Real carriers in such a crystal may hop as small polarons, which are left out.", "In reality an actinide's 5f bands are much changed by spin–orbit coupling and by correlation, which are left out, so the figures for any edge that is made of them are only a rough guide.", "Coordinates of k are in the reciprocal axes of the conventional cell.", "The remaining notes are on the crystal's structure and ground state.", "A partly filled 5f shell has several states in r²SCAN, and a calculation can end in one that is up to 0.1 eV per atom above the lowest, with another gap and another ranking of the magnetic orders.", "The ground state's moments on neptunium are the spins alone, without the orbital moments that spin–orbit coupling brings. The real moments on neptunium, and their order, may be quite different, or they may vanish.", "r²SCAN puts the filled 5f levels of neptunium too high and the empty ones too low, so the real gap may be much wider than r²SCAN's, as it was by 1.5 to 2 eV in our tests of three dioxides.", "r²SCAN+U+rVV10 can choose the wrong magnetic order, or give one to a crystal that really has none."], "caution": "Some of these results are doubtful; see the notes after them.", "structure": {"cell": {"a": 10.86, "b": 9.477, "c": 11.061, "beta": 118.2}, "sites": [["Mn", "4e", 0, 0.1624, 0.25], ["Np", "4c", 0.25, 0.25, 0], ["Br", "4e", 0, 0.6867, 0.25], ["Br", "8f", 0.1184, 0.3336, 0.1627], ["Br", "8f", 0.169, 0.0445, 0.4704]], "relaxed_in": "r²SCAN+U+rVV10 (U = 1.7 eV on Mn)", "starting_structure": "a calculated one from the Alexandria database"}, "values": {"electron_mass_mₑ": "over 50", "electron_masses_by_direction_mₑ": {"along [101]": 25, "at 2° from [10−1]": "over 50", "along b": "over 50"}, "electron_density_of_states_mass_mₑ": 15, "effective_density_of_conduction_states_at_300_K_per_cm3": 1.5e+21, "conduction_bottom_at": "zone-boundary point k = (1, 0, 0)", "distance_to_the_next_conduction_band_of_its_spin_eV": 0.0, "distance_to_the_conduction_bottom_of_the_other_spin_eV": 0.78, "hole_mass_mₑ": 2.5, "hole_masses_by_direction_mₑ": {"along [101]": 0.9, "at 3° from [10−1]": 21, "along b": 22}, "hole_density_of_states_mass_mₑ": 2.7, "effective_density_of_valence_states_at_300_K_per_cm3": 1.1e+20, "valence_top_at": "Γ", "distance_to_the_next_valence_band_of_its_spin_eV": 0.1, "distance_to_the_valence_top_of_the_other_spin_eV": 1.95}, "ground_state": {"method": "r²SCAN+U+rVV10", "program": "dft", "energy_above_hull_meV_per_atom": 138, "magnetic_order": "ferromagnetic", "kind_of_order_is_decided_in_this_method": false}, "notes_on_the_results": {"notes": ["Electrons, whose edge lies at the zone-boundary point k = (1, 0, 0): 25.0 mₑ along [101], 180 at 2° from [10−1] and 270 along b, with a harmonic mean of 61. Their density-of-states mass, that of one band with both spins which would hold as many carriers as all their valleys do, is 15.3 mₑ. At the edge's own wavevector, the next band of its spin lies 0.06 eV higher. Among the states within 0.1 eV of the edge, that vertical distance falls to zero. The other spin's edge lies about 0.78 eV higher.", "HSE06 puts the conduction bottom at zone-boundary point k = (0.5, 0.5, 0), so the electrons' masses may differ from these.", "The gap of these bands, 1.70 eV, is well under HSE06's, 3.48, so their edges may be other states than the real ones, or have other shapes.", "The remaining notes are on the crystal's structure and ground state.", "The crystal's relaxation moved far from the starting structure.", "The magnetic order is undecided, since the lowest states are too close to rank with confidence.", "The magnetic order is in doubt, since the runs that ranked the orders may have filled the orbitals differently."]}, "run_times": {"this_property": ["r²SCAN+U+rVV10 single point with band energies, 5 runs (14 atoms, 96 k-points, spin-polarised): from 10 min (bands at 271 k-points) to 17 min (bands at 320 k-points) on 16 vCPUs (Intel Xeon), summing to 70 min.", "BoltzTraP2, band interpolation and Boltzmann transport (14 atoms, 14 bands, 530 irreducible k-points): 5 s on 4 vCPUs (Intel Xeon).", "Together these used 19 vCPU-hours."]}}